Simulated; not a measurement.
{"series": "abstraction by a radical, as the site's atoms change (reaction: H(g) + H* → H₂(g); crystal: Ge; face: (001)-2×1; cover of the other sites: H)", "what_changes": "the site's atoms", "about": "These values are gathered from the members' own records, and the series may have further members that aren't given here. A pair of members is compared in the methods that have both. The methods disagree on it if two put it in opposite orders, each by more than any stated margin, and it's otherwise too close to tell if one is within that margin. Signs are counted likewise. A percentage is null where the mean size is within the margin. Agreement between methods doesn't show that they're right.", "quantities": [{"quantity": "the largest rise on the whole way from the reactants to the products, any desorption included, in eV", "methods_and_checks": ["Plane-wave PAW DFT on slabs in the DFT code, with no zero-point terms. A learned potential proposed the structures, r²SCAN+rVV10 converged them, and any other method is a single point on those. This sort of step missed our check against measurements. Against 3 measured activation energies for an H atom to take hydrogen from silicon or diamond, with zero-point terms added and the lowest of our mechanisms for each, r²SCAN+rVV10 was off by 0.15 eV on average (131% of their mean size), and too low in each. Most of that error is diamond's, as silicon has almost no barrier. RPBE has no dispersion term, so can put a state that dispersion binds, as it does a large adsorbed molecule, far too high. The methods' agreement is therefore also counted without it. A value “on a cluster” is a hybrid's on the slab, corrected to the named method on a cluster that is cut from it, and so isn't independent of that hybrid's."], "members": [{"member": "at a surface Ge atom", "note": "No saddle was found.", "r²SCAN+rVV10": 0.0}, {"member": "at a surface Sn atom next to Ge", "note": "No saddle was found.", "r²SCAN+rVV10": 0.0}]}, {"quantity": "the reaction energy, in eV", "methods_and_checks": ["Plane-wave PAW DFT on slabs in the DFT code, with no zero-point terms. A learned potential proposed the structures, r²SCAN+rVV10 converged them, and any other method is a single point on those. This sort of step missed our check against measurements. Against 3 measured activation energies for an H atom to take hydrogen from silicon or diamond, with zero-point terms added and the lowest of our mechanisms for each, r²SCAN+rVV10 was off by 0.15 eV on average (131% of their mean size), and too low in each. Most of that error is diamond's, as silicon has almost no barrier. RPBE has no dispersion term, so can put a state that dispersion binds, as it does a large adsorbed molecule, far too high. The methods' agreement is therefore also counted without it. A value “on a cluster” is a hybrid's on the slab, corrected to the named method on a cluster that is cut from it, and so isn't independent of that hybrid's."], "members": [{"member": "at a surface Ge atom", "r²SCAN+rVV10": -1.49, "CCSD(T) on a cluster": -1.43, "HSE06-D3(BJ)": -1.4, "rev-vdW-DF2": -1.7, "RPBE": -1.62, "ωB97M-V on a cluster": -1.45}, {"member": "at a surface Sn atom next to Ge", "r²SCAN+rVV10": -1.83, "CCSD(T) on a cluster": -1.77, "HSE06-D3(BJ)": -1.71, "rev-vdW-DF2": -2.03, "RPBE": -1.96, "ωB97M-V on a cluster": -1.75}], "agreement": {"margin": 0.03, "all methods but CCSD(T) on a cluster and RPBE and ωB97M-V on a cluster": {"on_each_member's_sign": {"agree": 2, "disagree": 0}, "on_each_pair's_order": {"agree": 1, "disagree": 0}}, "all methods": {"on_each_member's_sign": {"agree": 2, "disagree": 0}, "on_each_pair's_order": {"agree": 1, "disagree": 0}}, "HSE06-D3(BJ) against r²SCAN+rVV10": {"on_each_member's_sign": {"agree": 2, "disagree": 0}, "on_each_pair's_order": {"agree": 1, "disagree": 0}, "mean_difference": 0.105, "mean_absolute_difference_as_percent_of_the_mean_size": 6.3, "mean_absolute_difference_in_changes_between_members_as_percent_of_their_mean_size": 8.8}, "rev-vdW-DF2 against r²SCAN+rVV10": {"on_each_member's_sign": {"agree": 2, "disagree": 0}, "on_each_pair's_order": {"agree": 1, "disagree": 0}, "mean_difference": -0.205, "mean_absolute_difference_as_percent_of_the_mean_size": 12.3, "mean_absolute_difference_in_changes_between_members_as_percent_of_their_mean_size": 2.9}, "CCSD(T) on a cluster against r²SCAN+rVV10": {"on_each_member's_sign": {"agree": 2, "disagree": 0}, "on_each_pair's_order": {"agree": 1, "disagree": 0}, "mean_difference": 0.06, "mean_absolute_difference_as_percent_of_the_mean_size": 3.6, "mean_absolute_difference_in_changes_between_members_as_percent_of_their_mean_size": 0.0}, "RPBE against r²SCAN+rVV10": {"on_each_member's_sign": {"agree": 2, "disagree": 0}, "on_each_pair's_order": {"agree": 1, "disagree": 0}, "mean_difference": -0.13, "mean_absolute_difference_as_percent_of_the_mean_size": 7.8, "mean_absolute_difference_in_changes_between_members_as_percent_of_their_mean_size": 0.0}, "ωB97M-V on a cluster against r²SCAN+rVV10": {"on_each_member's_sign": {"agree": 2, "disagree": 0}, "on_each_pair's_order": {"agree": 1, "disagree": 0}, "mean_difference": 0.06, "mean_absolute_difference_as_percent_of_the_mean_size": 3.6, "mean_absolute_difference_in_changes_between_members_as_percent_of_their_mean_size": 11.8}}}]}